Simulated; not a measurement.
{"formula": "InSb", "space_group": "P6_3mc", "property": "spin–orbit splittings at the band edges", "method": {"name": "r²SCAN with spin–orbit coupling", "program": "dft", "known_error": "In our tests on 11 semiconductors with no atom heavier than tellurium, r²SCAN's split-off energies were typically 5% under the measured ones (in Carrier and Wei, arXiv:cond-mat/0403409), while its gaps are usually too narrow, and its spin splittings have had only one test against measurement (Sakano et al., arXiv:1205.3005)."}, "notes": ["The bands, and so the gap, were made self-consistent with spin–orbit coupling, with no atom moved.", "The remaining notes are on the crystal's structure and ground state.", "A real form can lie above another if it is made at high pressure or temperature. DFT can also misrank two forms, as r²SCAN puts rutile above anatase, and hcp Co above bcc.", "With spin–orbit coupling a gap in r²SCAN+rVV10 is usually too narrow, so it needn't be nearer the real one than the gap without."], "caution": "The crystal's structure or ground state is in some doubt; see the notes after the results.", "structure": {"cell": {"a": 4.598, "c": 7.575}, "sites": [["In", "2b", "1/3", "2/3", 0], ["Sb", "2b", "1/3", "2/3", 0.3738]], "relaxed_in": "r²SCAN+rVV10", "starting_structure": "a calculated one from the Materials Project"}, "values": {"r²SCAN_gap_without_the_coupling_eV": 0.14, "r²SCAN_gap_with_the_coupling_eV": 0.0}, "measured": ["Measured on InSb (sphalerite, F-43m): band gap 0.17 eV (300 K, direct).", "Measured on InSb (zinc blende, F-43m): band gap 0.24 eV.", "Measured on InSb (ZnS type, F-43m): band gap 0.17 eV (298 K)."], "ground_state": {"method": "r²SCAN+rVV10", "program": "dft", "energy_above_hull_meV_per_atom": 9, "magnetic_order": "none"}, "notes_on_the_results": {"notes": ["With the coupling any gap is under 0.05 eV in this functional, so there are no band edges to tell of.", "HSE06 with the coupling keeps a gap, of 0.11 eV.", "The remaining notes are on the crystal's structure and ground state.", "The crystal lies 9 meV per atom above another structure of this formula, a measured one (COD 1538815) in space group F-43m.", "In r²SCAN+rVV10, a gap as narrow as this crystal's is often half the real one, or less."]}, "run_times": {"this_property": ["r²SCAN single point, 2 runs (4 atoms): 2 s (75 k-points) and 6 s (320 k-points) on 4 vCPUs.", "r²SCAN single point with band energies, 2 runs (4 atoms, 196 k-points): 8 s (bands at 3 k-points) and 17 s (bands at 90 k-points) on 4 vCPUs (Intel Xeon).", "r²SCAN+SOC single point with band energies (4 atoms, 144 k-points, with a search for the band edges): 20 s on 16 vCPUs (AMD EPYC).", "Together these used 7.5 vCPU-minutes."]}}